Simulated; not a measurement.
{"formula": "SrAl2O4", "space_group": "P2_1", "property": "an insulator's optical gap, which is its quasiparticle gap less the exciton's binding", "method": {"name": "G₀W₀ with the Bethe–Salpeter equation, starting from the crystal as relaxed in r²SCAN", "program": "dft", "as_run": ["Optical gap by G₀W₀ and the Bethe–Salpeter equation, in the DFT code, from r²SCAN's states on its structure from r²SCAN. Spin–orbit coupling, phonons and the ions' screening are left out."], "by_quantity": ["optical gap: G₀W₀ and the Bethe–Salpeter equation, for the lowest exciton, which may be dark or indirect"], "in_general": "The lowest singlet exciton's binding energy is taken off G₀W₀'s gap from r²SCAN, which copper can make 1 eV too low. Spin–orbit coupling, phonons and the ions' screening are left out. The result missed 45 measured optical gaps above 3 eV by 0.4 eV on average, against HSE06's 0.8. It was 0.3 eV too high in d⁰ and f⁰ oxides under 5 eV, probably partly because our basis is incomplete, and averaged 0.3 too low above 5 eV. The DFT code calculates the quasiparticle levels and solves the equation. Our own scripts extrapolate both in k-points and basis, subtract the binding from the gap, and use the Wannier–Mott formula for an exciton that is too wide.", "caveats": ["No parameter was fitted to measurement, but r²SCAN is G₀W₀'s usual start here because it came nearest to measured gaps in tests, which may have included this crystal."]}, "notes": ["Optical gap by G₀W₀ and the Bethe–Salpeter equation, in the DFT code, from r²SCAN's states on its structure from r²SCAN. Spin–orbit coupling, phonons and the ions' screening are left out."], "caution": "Some of these results are doubtful; see the notes after them.", "structure": {"cell": {"a": 5.164, "b": 8.808, "c": 8.445, "beta": 93.5}, "sites": [["Sr", "2a", 0.199, 0, 0.0303], ["Sr", "2a", 0.2516, 0.9929, 0.4898], ["Al", "2a", 0.2, 0.323, 0.32], ["Al", "2a", 0.2222, 0.3247, 0.7082], ["Al", "2a", 0.2713, 0.6547, 0.2], ["Al", "2a", 0.2883, 0.662, 0.8099], ["O", "2a", 0.0623, 0.1985, 0.8287], ["O", "2a", 0.0979, 0.8276, 0.7941], ["O", "2a", 0.1016, 0.5093, 0.7322], ["O", "2a", 0.1181, 0.275, 0.5131], ["O", "2a", 0.3439, 0.5027, 0.3282], ["O", "2a", 0.3541, 0.6064, 0.0082], ["O", "2a", 0.4083, 0.1769, 0.2687], ["O", "2a", 0.4369, 0.8218, 0.2639]], "relaxed_in": "r²SCAN", "starting_structure": "a measured one from the Crystallography Open Database"}, "values": {"optical_gap_by_G₀W₀_and_the_Bethe–Salpeter_equation_in_eV": 6.57, "energy_of_the_lowest_direct_exciton_by_G₀W₀_and_the_Bethe–Salpeter_equation_in_eV": 6.65, "excess_of_the_least_direct_gap_over_the_band_gap_by_G₀W₀_before_the_exciton_in_eV": 0.09, "binding_energy_of_the_exciton_that_the_optical_gap_counts_in_eV": 0.76, "band_gap_by_G₀W₀_before_the_exciton_in_eV": 7.33, "is_found_to_have_a_dark_or_weak_lowest_exciton_with_no_bright_line_within_0.4_eV_(counted_as_no_if_its_brightness_isn't_calculated)": false}, "notes_on_the_results": {"notes": ["Band gap by G₀W₀: 7.33 eV, indirect, from the zone-boundary point k = (0.5, 0, 0) to Γ. The least direct gap is 7.41 eV, at Γ. Here k is in the reciprocal axes of the conventional cell.", "On r²SCAN's bands, all moved by one shift, the equation binds the lowest singlet exciton by 0.79 eV below the least direct gap, with an electronic permittivity of 2.54 in the random-phase approximation, after numerical corrections to the 0.83 and 0.77 eV that meshes of 24 and 54 k-points give. On G₀W₀'s own levels, by a run on a coarse mesh, that becomes 0.76 eV.", "Whether the lowest singlet is bright is not settled, since a finer mesh or more bands may change the order of the lowest levels.", "Optical gap: 6.57 eV, with a numerical error of about 0.11 eV. The binding energy is taken off the band gap, which lies a little under the least direct one."], "on_the_method": {"uncertainty_of_the_calculation": {"optical gap": "0.11 eV"}}}, "run_times": {"this_calculation": ["G₀W₀@r²SCAN quasiparticle energies with their ground state, 3 runs (28 atoms): from 37 s (2 k-points, 1,957 bands, 165 eV screening cutoff) to 49 s (16 k-points, 951 bands, 100 eV screening cutoff) on 16 vCPUs, summing to 2.1 min.", "G₀W₀@r²SCAN quasiparticle energies with their ground state, 2 runs (28 atoms, 2 k-points): 13 s (951 bands, 100 eV screening cutoff) and 27 s (1,049 bands, 105 eV screening cutoff) on 4 vCPUs (AMD EPYC).", "G₀W₀@r²SCAN quasiparticle energies with their ground state (28 atoms, 2 k-points, 3,762 bands, 260 eV screening cutoff): 66 s on 60 vCPUs (AMD EPYC).", "r²SCAN single point with band energies, 3 runs (28 atoms): from 16 s (24 k-points, bands at 4 k-points) to 74 s (108 k-points, bands at 16 k-points) on 4 vCPUs, summing to 2.5 min.", "r²SCAN DFPT permittivity and Born charges with their ground state (28 atoms, 45 k-points): 35 min on 4 vCPUs (AMD EPYC 7571).", "BSE@r²SCAN singlet and triplet excitons with their ground state and RPA screening, 5 runs (28 atoms): from 44 s (16 k-points, 33 valence and 6 conduction bands, 308 empty bands in the screening, 50 eV screening cutoff) to 11 min (54 k-points, 33 valence and 6 conduction bands, 308 empty bands in the screening, 50 eV screening cutoff) on 16 vCPUs, summing to 19 min.", "BSE@G₀W₀@r²SCAN singlet exciton with its quasiparticle energies and ground state (28 atoms, 24 k-points, 33 valence and 6 conduction bands, 871 empty bands in the screening, 100 eV screening cutoff): 35 min on 16 vCPUs (Intel Xeon).", "Together these used 19 vCPU-hours."]}}